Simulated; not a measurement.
{"material": "NbAu₂ on BAs(110)", "family": "metallic compounds on III–V and II–VI semiconductors", "design": {"semiconductor": "BAs", "face": "(110)", "contact": "NbAu2"}, "name": "NbAu₂ on BAs(110)", "semiconductor": "BAs", "semiconductor_face": "(110)", "contact": "NbAu2", "contact_structure": "relaxed from COD 1510446", "contact_space_group": "P6/mmm", "spin": "none, so any magnetic order is left out", "terminating_element": null, "segregated_element": null, "method": "Periodic cells of alternating semiconductor and contact, each with two interfaces and its own orientation of the contact, which takes the strain. The learned potential PET-MAD chose each cell's endings and arrangement. Our DFT code then relaxed all but the semiconductor's middle in r²SCAN (PAW, 480 eV). A barrier joins r²SCAN's Fermi level to the bulk's HSE06 band edges through the electrostatic potential in that middle, with spin–orbit coupling in the valence edge. It and the interface energy are means of the cell's two interfaces. The interface energy is against the bulk semiconductor and the strained contact, whose strain energy is the learned potential's, at the chemical potentials given, which are in the middle of any range that is left free, and against the pure element for any added atoms. That with no reservoir has each cell at the potentials that favour it least, of those that the two crystals allow. A relaxation has settled once its forces are under 0.12 eV/Å and the next step promises under 0.03 eV, or once they are under 0.35 eV/Å and two steps have gained under 0.03 eV.", "check_against_measurements": {"summary": "This method failed its comparison with measurements on such contacts. Against 47 published barriers of cleanly laid contacts on III–V crystals, nearly all pure metals and two on an antimony-covered face, it was 0.30 eV off (root mean square), and 0.19 eV too low on average. The difference between two contacts on one crystal was 0.22 eV off, which is worse than the 0.17 eV of predicting none, though the difference between two semiconductors under one metal did beat that. These compounds, the ordered alloys and interface energies are unchecked. So these values are this method's, and aren't known to be a real contact's.", "properties": {}}, "notes": ["arsenic's chemical potential is against its layers as r²SCAN relaxed them, which lie much further apart than in grey arsenic", "every interface is clean and at 0 K; the search lets the outer 3 to 4 Å of each crystal mix, which for a reactive metal can take up most or all of the contact, as that may be only 11 Å thick", "the search is short and can miss the lowest arrangement, and the barriers have no image lowering or band bending", "the k-mesh is shifted to leave out the zone's centre, so states at a band's very edge aren't sampled; a negative barrier means that the Fermi level lies in the band, and its size is rough", "VASP supplied the band edges' small steps from the k-mesh to the true extrema, and the spin–orbit shift"], "electron_barrier_eV": 1.25, "hole_barrier_eV": 0.51, "hse06_band_gap_eV": 1.76, "interface_energy_J_per_m2": 1.42, "interface_energy_with_no_reservoir_J_per_m2": 1.44, "values_are": "means over the cells", "cells_without_a_result": 0, "barrier_standard_error_eV": 0.1, "barrier_standard_error_is": "from the 0.14 eV by which such a contact's cells usually scatter", "chemical_potentials_against_the_elements_eV": {"B": -0.1, "As": -0.1, "Nb": -0.25, "Au": -0.13}, "cells": [{"contact_face": "(10-11)", "contact_strains_percent": [-1.9, -3.2], "area_angstrom2": 64.8, "formula": "As48Au36B46Nb18", "electron_barrier_eV": 1.27, "hole_barrier_eV": 0.49, "interface_energy_J_per_m2": 1.39, "k_mesh": [4, 4, 1], "largest_force_eV_per_angstrom": 0.041, "relaxation_settled": true, "thickest_mixed_layer_angstrom": 0.0, "contact_atoms": 54, "contact_atoms_over_3.6_angstrom_from_the_semiconductors": 36, "structure_from_the_learned_potential": {"lattice_angstrom": [[6.769, 4.786, 0.0], [-6.769, 4.786, 0.0], [3.924, 0.354, 34.632]], "species": ["Au", "Au", "Au", "Nb", "Nb", "Nb", "Au", "Au", "Au", "Au", "Nb", "Nb", "Au", "Au", "Au", "Au", "Nb", "Au", "B", "B", "As", "As", "As", "As", "As", "As", "As", "As", "B", "B", "B", "B", "B", "As", "As", "B", "B", "B", "As", "As", "B", "As", "B", "As", "B", "As", "B", "As", "B", "As", "B", "As", "B", "As", "B", "As", "B", "As", "B", "As", "B", "As", "B", "As", "B", "As", "B", "As", "B", "As", "B", "As", "B", "As", "B", "As", "B", "As", "B", "As", "B", "As", "B", "As", "B", "As", "B", "As", "B", "As", "B", "As", "B", "As", "B", "As", "B", "B", "B", "B", "As", "As", "As", "As", "As", "As", "B", "As", "As", "B", "B", "B", "Au", "Au", "Au", "Au", "Nb", "Nb", "Nb", "Au", "Au", "Au", "Au", "Au", "Nb", "Nb", "Nb", "Au", "Au", "Au", "Au", "Au", "Au", "Nb", "Nb", "Nb", "Au", "Au", "Au", "Au", "Au", "Au", "Nb", "Nb", "Nb", "Au", "Au", "Au"], "cartesian_positions_angstrom": [[1.696, 6.014, -15.192], [-2.928, 6.204, -14.959], [-0.45, 1.419, -14.964], [-5.074, 4.118, -14.731], [-0.724, 4.403, -14.572], [4.114, 4.403, -14.575], [-2.879, 2.447, -14.167], [-0.496, 7.231, -14.163], [1.697, 1.756, -13.26], [1.697, 4.575, -12.751], [-0.742, 2.821, -12.361], [4.136, 2.823, -12.364], [-3.174, 4.634, -12.511], [-0.203, -0.151, -12.514], [4.103, 5.689, -11.771], [-0.712, 5.687, -11.766], [1.695, 7.245, -11.638], [1.698, 2.22, -10.648], [-1.443, 7.14, -10.157], [-1.932, 2.355, -10.158], [-3.451, 3.696, -10.132], [0.072, 8.485, -10.131], [-0.265, 3.659, -10.079], [3.664, 3.654, -10.075], [1.698, 5.973, -8.687], [-1.706, 1.228, -8.447], [-1.67, 6.012, -8.446], [1.696, 1.198, -8.377], [0.013, 0.052, -8.432], [-3.39, 4.838, -8.434], [-0.005, 4.782, -8.405], [3.398, 4.784, -8.404], [1.695, 7.156, -6.873], [-3.382, 3.582, -6.785], [0.001, 8.367, -6.785], [1.694, 2.413, -6.732], [-1.689, 2.404, -6.752], [-1.692, 7.189, -6.752], [3.385, 3.592, -6.733], [0.003, 3.591, -6.734], [-3.389, 4.779, -5.081], [1.692, 5.994, -5.112], [0.005, -0.008, -5.081], [-1.693, 5.981, -5.073], [0.002, 4.794, -5.066], [-1.69, 1.195, -5.074], [3.382, 4.794, -5.066], [-5.076, 5.979, -5.063], [-1.692, 7.18, -3.384], [-3.384, 3.59, -3.384], [1.692, 2.393, -3.384], [0.0, 8.376, -3.384], [1.692, 7.18, -3.384], [0.0, 3.59, -3.384], [-1.692, 2.393, -3.384], [3.384, 3.59, -3.384], [-6.769, 4.786, -1.692], [-1.692, 5.983, -1.692], [3.384, 4.786, -1.692], [-5.077, 5.983, -1.692], [-3.384, 4.786, -1.692], [1.692, 5.983, -1.692], [0.0, 4.786, -1.692], [-1.692, 1.197, -1.692], [1.692, 2.393, 0.0], [0.0, 8.376, 0.0], [-1.692, 2.393, 0.0], [3.384, 3.59, 0.0], [-1.692, 7.18, 0.0], [-3.384, 3.59, 0.0], [1.692, 7.18, 0.0], [0.0, 3.59, 0.0], [3.384, 4.786, 1.692], [-5.077, 5.983, 1.692], [0.0, 4.786, 1.692], [-1.692, 1.197, 1.692], [-6.769, 4.786, 1.692], [-1.692, 5.983, 1.692], [-3.384, 4.786, 1.692], [1.692, 5.983, 1.692], [-1.692, 2.393, 3.384], [3.384, 3.59, 3.384], [1.692, 7.18, 3.384], [0.0, 3.59, 3.384], [1.692, 2.393, 3.384], [0.0, 8.376, 3.384], [-1.692, 7.18, 3.384], [-3.384, 3.59, 3.384], [0.012, 4.791, 5.08], [-1.7, 1.206, 5.063], [-3.387, 4.812, 5.058], [1.696, 5.997, 5.075], [3.383, 4.765, 5.107], [-5.088, 5.972, 5.062], [-0.015, -0.002, 5.09], [-1.684, 5.974, 5.065], [-1.696, 2.466, 6.701], [1.687, 7.247, 6.732], [-1.683, 7.118, 6.774], [1.681, 2.341, 6.752], [3.382, 3.493, 6.807], [-3.391, 3.662, 6.772], [-0.045, 8.374, 6.812], [0.039, 3.588, 6.784], [4.958, 6.02, 8.288], [1.78, 6.017, 8.338], [3.373, 4.774, 8.378], [-1.579, 5.921, 8.5], [1.579, 1.176, 8.491], [6.627, 4.757, 8.516], [0.144, 4.727, 8.51], [-3.385, 4.756, 8.559], [-3.324, 3.087, 10.013], [-1.035, 7.832, 10.095], [0.954, 3.126, 10.034], [3.354, 4.219, 10.582], [-3.394, 5.977, 10.661], [0.929, 5.852, 10.771], [-0.976, 1.065, 10.674], [-5.542, 4.095, 11.138], [-1.195, 3.841, 11.513], [3.446, 6.371, 12.296], [1.048, 1.684, 12.46], [-1.168, 6.33, 12.515], [-3.468, 4.557, 13.027], [1.164, 4.506, 13.091], [5.638, 4.37, 12.891], [3.348, 2.757, 13.289], [1.171, 7.385, 13.451], [-1.191, 2.184, 14.023], [-1.154, 4.768, 14.86], [3.527, 5.008, 14.834], [-5.827, 4.954, 14.871], [1.237, 3.061, 15.366], [-1.152, 7.65, 15.179], [-3.541, 3.076, 15.403], [1.128, 5.911, 15.781], [-1.155, 0.474, 16.652], [-3.434, 5.948, 15.707], [-1.146, 3.159, 17.127], [3.52, 3.397, 17.256], [0.944, 8.181, 17.286], [1.27, 1.512, 17.757], [-1.155, 6.071, 17.598], [3.204, 6.308, 17.752], [1.107, 4.344, 18.087], [5.611, 3.652, 19.088], [-3.402, 4.355, 18.074]]}, "structure_relaxed_in_r2scan": {"lattice_angstrom": [[6.769, 4.786, 0.0], [-6.769, 4.786, 0.0], [3.941, 0.458, 34.651]], "species": ["Au", "Au", "Au", "Nb", "Nb", "Nb", "Au", "Au", "Au", "Au", "Nb", "Nb", "Au", "Au", "Au", "Au", "Nb", "Au", "B", "B", "As", "As", "As", "As", "As", "As", "As", "As", "B", "B", "B", "B", "B", "As", "As", "B", "B", "B", "As", "As", "B", "As", "B", "As", "B", "As", "B", "As", "B", "As", "B", "As", "B", "As", "B", "As", "B", "As", "B", "As", "B", "As", "B", "As", "B", "As", "B", "As", "B", "As", "B", "As", "B", "As", "B", "As", "B", "As", "B", "As", "B", "As", "B", "As", "B", "As", "B", "As", "B", "As", "B", "As", "B", "As", "B", "As", "B", "B", "B", "B", "As", "As", "As", "As", "As", "As", "B", "As", "As", "B", "B", "B", "Au", "Au", "Au", "Au", "Nb", "Nb", "Nb", "Au", "Au", "Au", "Au", "Au", "Nb", "Nb", "Nb", "Au", "Au", "Au", "Au", "Au", "Au", "Nb", "Nb", "Nb", "Au", "Au", "Au", "Au", "Au", "Au", "Nb", "Nb", "Nb", "Au", "Au", "Au"], "cartesian_positions_angstrom": [[1.694, 5.98, -15.156], [-2.935, 6.204, -14.979], [-0.45, 1.424, -14.989], [-5.08, 4.183, -14.814], [-0.739, 4.365, -14.532], [4.119, 4.369, -14.546], [-2.889, 2.404, -14.168], [-0.494, 7.19, -14.174], [1.694, 1.726, -13.26], [1.698, 4.509, -12.759], [-0.752, 2.811, -12.369], [4.15, 2.804, -12.365], [-3.154, 4.614, -12.547], [-0.223, -0.176, -12.551], [4.071, 5.679, -11.761], [-0.674, 5.675, -11.758], [1.698, 7.225, -11.678], [1.698, 2.294, -10.637], [-1.412, 7.129, -10.154], [-1.968, 2.339, -10.151], [-3.454, 3.707, -10.144], [0.076, 8.496, -10.146], [-0.307, 3.644, -10.066], [3.699, 3.654, -10.072], [1.694, 5.968, -8.666], [-1.709, 1.223, -8.434], [-1.672, 6.01, -8.437], [1.694, 1.235, -8.391], [0.02, 0.065, -8.443], [-3.4, 4.851, -8.443], [-0.019, 4.78, -8.389], [3.407, 4.78, -8.388], [1.694, 7.153, -6.866], [-3.388, 3.587, -6.785], [0.007, 8.374, -6.785], [1.694, 2.417, -6.725], [-1.691, 2.404, -6.747], [-1.69, 7.19, -6.748], [3.386, 3.588, -6.727], [0.002, 3.588, -6.726], [-3.388, 4.783, -5.08], [1.694, 5.994, -5.108], [0.005, -0.004, -5.08], [-1.69, 5.982, -5.07], [0.003, 4.797, -5.062], [-1.692, 1.196, -5.07], [3.383, 4.797, -5.062], [-5.076, 5.978, -5.063], [-1.692, 7.18, -3.384], [-3.384, 3.59, -3.384], [1.692, 2.393, -3.384], [0.0, 8.376, -3.384], [1.692, 7.18, -3.384], [0.0, 3.59, -3.384], [-1.692, 2.393, -3.384], [3.384, 3.59, -3.384], [-6.769, 4.786, -1.692], [-1.692, 5.983, -1.692], [3.384, 4.786, -1.692], [-5.077, 5.983, -1.692], [-3.384, 4.786, -1.692], [1.692, 5.983, -1.692], [0.0, 4.786, -1.692], [-1.692, 1.197, -1.692], [1.692, 2.393, 0.0], [0.0, 8.376, 0.0], [-1.692, 2.393, 0.0], [3.384, 3.59, 0.0], [-1.692, 7.18, 0.0], [-3.384, 3.59, 0.0], [1.692, 7.18, 0.0], [0.0, 3.59, 0.0], [3.384, 4.786, 1.692], [-5.077, 5.983, 1.692], [0.0, 4.786, 1.692], [-1.692, 1.197, 1.692], [-6.769, 4.786, 1.692], [-1.692, 5.983, 1.692], [-3.384, 4.786, 1.692], [1.692, 5.983, 1.692], [-1.692, 2.393, 3.384], [3.384, 3.59, 3.384], [1.692, 7.18, 3.384], [0.0, 3.59, 3.384], [1.692, 2.393, 3.384], [0.0, 8.376, 3.384], [-1.692, 7.18, 3.384], [-3.384, 3.59, 3.384], [0.009, 4.788, 5.077], [-1.702, 1.201, 5.065], [-3.389, 4.808, 5.055], [1.694, 5.992, 5.079], [3.382, 4.766, 5.106], [-5.089, 5.969, 5.061], [-0.017, -0.001, 5.085], [-1.687, 5.971, 5.065], [-1.695, 2.459, 6.702], [1.681, 7.245, 6.737], [-1.686, 7.118, 6.768], [1.681, 2.338, 6.75], [3.379, 3.503, 6.81], [-3.394, 3.652, 6.761], [-0.049, 8.375, 6.8], [0.035, 3.58, 6.772], [4.942, 6.026, 8.319], [1.769, 6.008, 8.357], [3.363, 4.771, 8.402], [-1.579, 5.908, 8.492], [1.582, 1.16, 8.488], [6.628, 4.73, 8.536], [0.144, 4.703, 8.507], [-3.377, 4.737, 8.558], [-3.266, 3.128, 10.004], [-1.008, 7.812, 10.092], [0.934, 3.124, 10.027], [3.367, 4.212, 10.617], [-3.393, 6.025, 10.692], [0.947, 5.819, 10.821], [-0.947, 1.016, 10.708], [-5.524, 4.07, 11.147], [-1.159, 3.781, 11.616], [3.472, 6.396, 12.305], [1.068, 1.671, 12.479], [-1.142, 6.312, 12.536], [-3.445, 4.562, 13.035], [1.187, 4.469, 13.095], [5.663, 4.358, 12.9], [3.37, 2.741, 13.284], [1.198, 7.374, 13.454], [-1.171, 2.175, 14.037], [-1.134, 4.748, 14.878], [3.513, 4.992, 14.807], [-5.773, 4.937, 14.857], [1.223, 3.025, 15.46], [-1.136, 7.674, 15.202], [-3.483, 3.033, 15.49], [1.14, 5.917, 15.781], [-1.138, 0.581, 16.589], [-3.408, 5.961, 15.703], [-1.132, 3.236, 17.217], [3.524, 3.45, 17.23], [0.972, 8.226, 17.268], [1.275, 1.58, 17.731], [-1.142, 6.178, 17.534], [3.227, 6.372, 17.739], [1.141, 4.411, 18.125], [5.623, 3.763, 19.054], [-3.407, 4.43, 18.104]]}}, {"contact_face": "(11-20)", "contact_strains_percent": [0.8, -3.2], "area_angstrom2": 64.8, "formula": "As44Au36B44Nb18", "electron_barrier_eV": 1.23, "hole_barrier_eV": 0.53, "interface_energy_J_per_m2": 1.45, "k_mesh": [4, 4, 1], "largest_force_eV_per_angstrom": 0.099, "relaxation_settled": true, "thickest_mixed_layer_angstrom": 0.0, "contact_atoms": 54, "contact_atoms_over_3.6_angstrom_from_the_semiconductors": 36, "structure_from_the_learned_potential": {"lattice_angstrom": [[6.769, 4.786, 0.0], [-6.769, 4.786, 0.0], [4.475, 1.616, 33.101]], "species": ["Nb", "Nb", "Au", "Au", "Au", "Nb", "Au", "Au", "Au", "Au", "Nb", "Au", "Nb", "Nb", "Au", "Au", "Au", "Au", "B", "B", "As", "As", "B", "B", "As", "As", "As", "As", "As", "B", "B", "As", "B", "B", "B", "As", "B", "As", "B", "As", "B", "As", "B", "As", "B", "As", "B", "As", "B", "As", "B", "As", "B", "As", "B", "As", "B", "As", "B", "As", "B", "As", "B", "As", "B", "As", "B", "As", "B", "As", "B", "As", "B", "As", "B", "As", "B", "As", "B", "As", "B", "As", "B", "As", "B", "As", "B", "As", "B", "As", "B", "B", "As", "B", "B", "As", "As", "As", "As", "As", "B", "B", "As", "As", "B", "B", "Au", "Au", "Au", "Au", "Nb", "Nb", "Au", "Nb", "Au", "Au", "Au", "Au", "Nb", "Au", "Au", "Au", "Nb", "Nb", "Nb", "Nb", "Nb", "Au", "Au", "Au", "Au", "Au", "Au", "Nb", "Nb", "Nb", "Au", "Au", "Au", "Au", "Au", "Au"], "cartesian_positions_angstrom": [[-0.112, 6.093, -13.107], [-2.439, 7.719, -13.092], [2.494, 7.426, -13.06], [1.724, 1.556, -13.025], [-2.742, 4.802, -13.024], [2.108, 4.504, -13.029], [4.75, 5.814, -12.954], [-0.481, 3.211, -12.946], [0.17, 8.935, -12.863], [-1.878, 6.121, -10.862], [-4.516, 4.5, -10.757], [1.707, 6.443, -10.728], [-2.385, 2.961, -10.68], [-0.114, 1.332, -10.658], [3.945, 4.75, -10.62], [2.398, 2.617, -10.587], [0.1, 4.163, -10.445], [-0.345, 8.212, -10.143], [-3.348, 4.632, -8.578], [-0.046, 0.068, -8.498], [-5.039, 5.97, -8.483], [-1.749, 1.376, -8.446], [3.418, 4.857, -8.413], [-0.005, 4.77, -8.351], [-1.701, 5.905, -8.363], [1.685, 5.929, -8.33], [3.409, 3.581, -6.817], [-0.023, 8.409, -6.801], [-3.393, 3.596, -6.786], [1.725, 2.388, -6.764], [-1.695, 7.191, -6.753], [0.016, 3.55, -6.749], [1.679, 7.229, -6.745], [-1.694, 2.438, -6.683], [-3.384, 4.789, -5.084], [1.688, 5.993, -5.076], [-0.003, 0.011, -5.08], [-1.685, 5.984, -5.074], [0.012, 4.784, -5.07], [-1.698, 1.194, -5.06], [3.381, 4.783, -5.093], [-5.066, 5.978, -5.073], [-1.692, 7.18, -3.384], [-3.384, 3.59, -3.384], [1.692, 2.393, -3.384], [0.0, 8.376, -3.384], [1.692, 7.18, -3.384], [0.0, 3.59, -3.384], [-1.692, 2.393, -3.384], [3.384, 3.59, -3.384], [-6.769, 4.786, -1.692], [-1.692, 5.983, -1.692], [3.384, 4.786, -1.692], [-5.077, 5.983, -1.692], [-3.384, 4.786, -1.692], [1.692, 5.983, -1.692], [0.0, 4.786, -1.692], [-1.692, 1.197, -1.692], [1.692, 2.393, 0.0], [0.0, 8.376, 0.0], [-1.692, 2.393, 0.0], [3.384, 3.59, 0.0], [-1.692, 7.18, 0.0], [-3.384, 3.59, 0.0], [1.692, 7.18, 0.0], [0.0, 3.59, 0.0], [3.384, 4.786, 1.692], [-5.077, 5.983, 1.692], [0.0, 4.786, 1.692], [-1.692, 1.197, 1.692], [-6.769, 4.786, 1.692], [-1.692, 5.983, 1.692], [-3.384, 4.786, 1.692], [1.692, 5.983, 1.692], [-1.692, 2.393, 3.384], [3.384, 3.59, 3.384], [1.692, 7.18, 3.384], [0.0, 3.59, 3.384], [1.692, 2.393, 3.384], [0.0, 8.376, 3.384], [-1.692, 7.18, 3.384], [-3.384, 3.59, 3.384], [0.009, 4.781, 5.07], [-1.702, 1.192, 5.06], [-3.387, 4.787, 5.084], [1.684, 5.991, 5.075], [3.377, 4.781, 5.093], [-5.069, 5.975, 5.072], [-0.006, 0.009, 5.081], [-1.688, 5.982, 5.074], [-1.7, 2.436, 6.681], [1.672, 7.226, 6.745], [0.01, 3.549, 6.748], [-1.701, 7.188, 6.752], [1.719, 2.386, 6.761], [-3.4, 3.593, 6.786], [-0.029, 8.407, 6.803], [3.404, 3.578, 6.816], [1.677, 5.922, 8.328], [-1.71, 5.899, 8.362], [-0.013, 4.765, 8.352], [3.412, 4.853, 8.412], [-1.76, 1.374, 8.445], [-5.046, 5.966, 8.479], [-0.053, 0.067, 8.502], [-3.354, 4.626, 8.58], [-0.364, 8.216, 10.157], [0.087, 4.172, 10.447], [2.386, 2.628, 10.576], [3.934, 4.761, 10.619], [-0.126, 1.339, 10.652], [-2.401, 2.975, 10.664], [1.699, 6.453, 10.718], [-4.539, 4.511, 10.75], [-1.902, 6.122, 10.859], [0.148, 8.95, 12.871], [-0.506, 3.223, 12.939], [4.727, 5.827, 12.956], [2.085, 4.517, 13.015], [-2.765, 4.818, 13.031], [1.703, 1.572, 13.017], [2.472, 7.442, 13.052], [-2.461, 7.731, 13.085], [-0.136, 6.108, 13.098], [-4.665, 4.531, 15.369], [-2.418, 2.934, 15.354], [-0.162, 1.335, 15.343], [-0.509, 8.026, 15.338], [1.722, 6.39, 15.391], [3.994, 4.82, 15.353], [-2.048, 5.856, 15.401], [0.188, 4.228, 15.342], [2.454, 2.651, 15.375], [-2.422, 7.722, 17.746], [-0.159, 6.129, 17.723], [2.087, 4.532, 17.732], [1.73, 1.635, 17.747], [-2.77, 4.84, 17.77], [-0.541, 3.2, 17.695], [0.192, 9.037, 17.723], [2.463, 7.458, 17.718], [4.69, 5.822, 17.742]]}, "structure_relaxed_in_r2scan": {"lattice_angstrom": [[6.769, 4.786, 0.0], [-6.769, 4.786, 0.0], [4.512, 1.601, 33.121]], "species": ["Nb", "Nb", "Au", "Au", "Au", "Nb", "Au", "Au", "Au", "Au", "Nb", "Au", "Nb", "Nb", "Au", "Au", "Au", "Au", "B", "B", "As", "As", "B", "B", "As", "As", "As", "As", "As", "B", "B", "As", "B", "B", "B", "As", "B", "As", "B", "As", "B", "As", "B", "As", "B", "As", "B", "As", "B", "As", "B", "As", "B", "As", "B", "As", "B", "As", "B", "As", "B", "As", "B", "As", "B", "As", "B", "As", "B", "As", "B", "As", "B", "As", "B", "As", "B", "As", "B", "As", "B", "As", "B", "As", "B", "As", "B", "As", "B", "As", "B", "B", "As", "B", "B", "As", "As", "As", "As", "As", "B", "B", "As", "As", "B", "B", "Au", "Au", "Au", "Au", "Nb", "Nb", "Au", "Nb", "Au", "Au", "Au", "Au", "Nb", "Au", "Au", "Au", "Nb", "Nb", "Nb", "Nb", "Nb", "Au", "Au", "Au", "Au", "Au", "Au", "Nb", "Nb", "Nb", "Au", "Au", "Au", "Au", "Au", "Au"], "cartesian_positions_angstrom": [[-0.12, 6.09, -13.079], [-2.475, 7.735, -13.093], [2.465, 7.433, -13.053], [1.68, 1.581, -13.038], [-2.783, 4.825, -13.027], [2.068, 4.5, -12.988], [4.71, 5.804, -12.963], [-0.541, 3.223, -12.956], [0.143, 8.953, -12.884], [-1.929, 6.078, -10.836], [-4.578, 4.505, -10.803], [1.649, 6.462, -10.723], [-2.464, 2.946, -10.58], [-0.156, 1.324, -10.65], [3.896, 4.755, -10.618], [2.372, 2.601, -10.604], [0.072, 4.144, -10.458], [-0.423, 8.214, -10.161], [-3.328, 4.58, -8.555], [-0.052, 0.054, -8.513], [-5.015, 5.93, -8.483], [-1.758, 1.388, -8.394], [3.429, 4.885, -8.416], [0.017, 4.764, -8.366], [-1.692, 5.864, -8.361], [1.685, 5.935, -8.324], [3.41, 3.581, -6.817], [-0.019, 8.41, -6.796], [-3.393, 3.575, -6.75], [1.727, 2.384, -6.764], [-1.693, 7.187, -6.768], [0.028, 3.554, -6.74], [1.68, 7.223, -6.734], [-1.673, 2.441, -6.659], [-3.383, 4.792, -5.076], [1.688, 5.986, -5.07], [-0.001, 0.006, -5.079], [-1.684, 5.981, -5.078], [0.017, 4.787, -5.068], [-1.691, 1.188, -5.053], [3.384, 4.785, -5.094], [-5.066, 5.975, -5.076], [-1.692, 7.18, -3.384], [-3.384, 3.59, -3.384], [1.692, 2.393, -3.384], [0.0, 8.376, -3.384], [1.692, 7.18, -3.384], [0.0, 3.59, -3.384], [-1.692, 2.393, -3.384], [3.384, 3.59, -3.384], [-6.769, 4.786, -1.692], [-1.692, 5.983, -1.692], [3.384, 4.786, -1.692], [-5.077, 5.983, -1.692], [-3.384, 4.786, -1.692], [1.692, 5.983, -1.692], [0.0, 4.786, -1.692], [-1.692, 1.197, -1.692], [1.692, 2.393, 0.0], [0.0, 8.376, 0.0], [-1.692, 2.393, 0.0], [3.384, 3.59, 0.0], [-1.692, 7.18, 0.0], [-3.384, 3.59, 0.0], [1.692, 7.18, 0.0], [0.0, 3.59, 0.0], [3.384, 4.786, 1.692], [-5.077, 5.983, 1.692], [0.0, 4.786, 1.692], [-1.692, 1.197, 1.692], [-6.769, 4.786, 1.692], [-1.692, 5.983, 1.692], [-3.384, 4.786, 1.692], [1.692, 5.983, 1.692], [-1.692, 2.393, 3.384], [3.384, 3.59, 3.384], [1.692, 7.18, 3.384], [0.0, 3.59, 3.384], [1.692, 2.393, 3.384], [0.0, 8.376, 3.384], [-1.692, 7.18, 3.384], [-3.384, 3.59, 3.384], [0.016, 4.786, 5.068], [-1.692, 1.188, 5.052], [-3.384, 4.792, 5.076], [1.687, 5.986, 5.069], [3.383, 4.784, 5.094], [-5.067, 5.974, 5.075], [-0.002, 0.006, 5.08], [-1.685, 5.98, 5.078], [-1.675, 2.439, 6.658], [1.677, 7.222, 6.732], [0.025, 3.553, 6.739], [-1.696, 7.186, 6.768], [1.725, 2.383, 6.763], [-3.396, 3.573, 6.748], [-0.022, 8.408, 6.797], [3.408, 3.58, 6.817], [1.683, 5.934, 8.322], [-1.696, 5.86, 8.36], [0.014, 4.763, 8.364], [3.426, 4.884, 8.416], [-1.762, 1.387, 8.393], [-5.019, 5.928, 8.481], [-0.056, 0.053, 8.515], [-3.33, 4.575, 8.555], [-0.43, 8.216, 10.168], [0.064, 4.148, 10.457], [2.364, 2.605, 10.597], [3.889, 4.758, 10.62], [-0.161, 1.328, 10.648], [-2.475, 2.949, 10.572], [1.642, 6.465, 10.719], [-4.585, 4.513, 10.806], [-1.94, 6.078, 10.833], [0.138, 8.962, 12.891], [-0.552, 3.228, 12.949], [4.702, 5.809, 12.965], [2.058, 4.505, 12.988], [-2.79, 4.837, 13.034], [1.672, 1.592, 13.035], [2.462, 7.442, 13.044], [-2.48, 7.744, 13.089], [-0.127, 6.102, 13.072], [-4.687, 4.527, 15.388], [-2.434, 2.936, 15.376], [-0.178, 1.338, 15.363], [-0.534, 8.028, 15.355], [1.708, 6.398, 15.389], [3.971, 4.824, 15.368], [-2.054, 5.847, 15.406], [0.186, 4.228, 15.35], [2.448, 2.645, 15.386], [-2.435, 7.714, 17.759], [-0.174, 6.127, 17.73], [2.083, 4.533, 17.741], [1.713, 1.635, 17.76], [-2.786, 4.836, 17.774], [-0.544, 3.208, 17.717], [0.193, 9.028, 17.734], [2.462, 7.446, 17.727], [4.697, 5.822, 17.754]]}}], "run_times": ["structure search with the learned potential PET-MAD, 3 runs (98 to 148 atoms): 485 to 844 s each on 16 vCPUs (AMD EPYC).", "r²SCAN relaxation in our DFT code, 2 runs (142 to 148 atoms): 166 to 308 s each on 16 vCPUs (AMD EPYC).", "r²SCAN single point in our DFT code (148 atoms): 1,197 s on 16 vCPUs (Intel Xeon).", "r²SCAN single point in our DFT code (142 atoms): 192 s on 16 vCPUs (AMD EPYC)."]}